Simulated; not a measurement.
{"formula": "TlBiSeS", "space_group": "R3m", "property": "Bader charges", "method": {"name": "r²SCAN+rVV10, with Bader's analysis of the density", "program": "our DFT code", "known_error": "In our tests on over 100 crystals, our DFT code's and VASP's mean charges of an element differed by 0.01 e in the median, and by about 0.3 e at most, in perchlorates, where our DFT code's match a calculation with all the electrons."}, "notes": ["A Bader charge is not an oxidation state: in a salt it's usually smaller, and in an alloy it also counts how the atoms share the space.", "Our own script averages the atoms' charges, and gives any maximum of the density on a bond between two like atoms of a non-metal or metalloid to those atoms.", "The values leave out spin–orbit coupling.", "The remaining notes are on the crystal's structure and ground state.", "Without spin–orbit coupling, the gap in r²SCAN+rVV10 of a compound of Pb, Bi or Po can be far wider than the real one, as it is in PbTe and Bi₂Te₃.", "With spin–orbit coupling a gap in r²SCAN+rVV10 is usually too narrow, so it needn't be nearer the real one than the gap without."], "values": {"mean_charges_e": {"Tl": 0.58, "Bi": 1.24, "Se": -0.84, "S": -0.98}, "mean_basin_volumes_Å3": {"Tl": 29.9, "Bi": 23.1, "Se": 31.6, "S": 27.9}}, "structure": {"cell": {"a": 4.171, "c": 22.383}, "sites": [["Tl", "3a", 0, 0, 0], ["Bi", "3a", 0, 0, 0.4926], ["Se", "3a", 0, 0, 0.2341], ["S", "3a", 0, 0, 0.7569]], "relaxed_in": "r²SCAN+rVV10", "starting_structure": "a calculated one from the Open Quantum Materials Database"}, "ground_state": {"method": "r²SCAN+rVV10", "program": "our DFT code", "energy_above_hull_meV_per_atom": 3, "magnetic_order": "none"}, "run_times": {"this_property": ["Our DFT code, r²SCAN+rVV10 single point with Bader charges (4 atoms, 392 k-points): 21 s on 4 vCPUs (Intel Xeon)."]}}